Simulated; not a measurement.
{"formula": "K2WO4", "space_group": "C2/m", "property": "relaxed structure and ground state", "method": {"name": "BEEF-vdW", "program": "VASP 6.6.1", "in_general": "The crystal is relaxed with density functional theory in VASP, a plane-wave PAW code, using BEEF-vdW, a nonlocal van der Waals functional that was trained on molecules, solids and surfaces, with spin. DFT starts from a learned potential's guess (PET-MAD or PET-OMat) where that lies near the starting structure, and from the starting structure too where the guess goes far. A few collinear magnetic orders are tried wherever a moment survives, and the relaxation keeps the starting symmetry unless such an order lowers it. All this is at 0 K, for perfectly ordered crystals, without zero-point energy, spin–orbit coupling or a Hubbard U. VASP gives the energies, forces and stresses, and our own optimiser moves the atoms and the cell, with the stress corrected for the finite cutoff."}, "structure": {"cell": {"a": 12.664, "b": 6.281, "c": 7.748, "beta": 116.01}, "sites": [["K", "4i", 0.0094, 0, 0.2346], ["K", "4i", 0.3455, 0, 0.252], ["W", "4i", 0.3219, 0, 0.7707], ["O", "4i", 0.1663, 0, 0.6175], ["O", "4i", 0.4072, 0, 0.6364], ["O", "8j", 0.1441, 0.2668, 0.0807]], "relaxed_in": "BEEF-vdW", "starting_structure": "a measured one from the Crystallography Open Database", "before_relaxation": {"space_group": "C2/m", "cell": {"a": 12.39, "b": 6.105, "c": 7.56, "beta": 115.96}, "sites": [["K", "4i", 0.01, 0, 0.235], ["K", "4i", 0.346, 0, 0.259], ["W", "4i", 0.3245, 0, 0.7725], ["O", "4i", 0.164, 0, 0.623], ["O", "4i", 0.416, 0, 0.649], ["O", "8j", 0.141, 0.261, 0.074]]}}, "values": {"volume_Å3_per_atom": 19.78, "density_g_per_cm3": 3.91, "formation_energy_eV_per_atom": -2.285, "band_gap_eV": 4.65, "least_direct_gap_eV": 4.8, "magnetic_order": "none"}, "measured": ["Measured at an unlisted temperature: a = 12.390 Å, b = 6.105 Å, c = 7.560 Å and β = 115.96° (Koster et al., Acta Crystallographica B 25, 1704, 1969; COD 2107025). The relaxed volume is 7.7% larger. In the measured cell, the relaxed fractional coordinates put every atom within 0.11 Å of its measured place."], "notes_on_the_results": {"notes": ["Relaxed K₂WO₄: space group C2/m, 14 atoms in the primitive cell, 19.78 Å³ per atom, 3.91 g/cm³", "Neighbours: K1 has 8 O at 2.75 to 3.32 Å. K2 has 8 O at 2.73 to 3.32 Å. W has 4 O (2 at 1.79 and 2 at 1.80 Å) [WO₄ tetrahedron]. O1 has 1 W at 1.80 Å and 4 K (1 at 2.75, 1 at 2.92 and 2 at 3.32 Å). O2 has 1 W at 1.80 Å and 4 K (1 at 2.73, 1 at 2.86 and 2 at 3.32 Å). O3 has 1 W at 1.79 Å and 4 K at 2.85 to 3.02 Å. The shortest K–K distance is 3.54 Å and K–W 3.61 Å.", "Formation energy: −2.285 eV per atom, from bcc K (space group Im-3m), bcc W (space group Im-3m) and O₂ molecules.", "Magnetism: no moments survive from a start with parallel spins.", "Band gap (BEEF-vdW): 4.65 eV, indirect, from the zone-boundary point k = (1, 0, −0.5) to Γ. The least direct gap is 4.80 eV, at Γ. Here k is in the reciprocal axes of the conventional cell."]}, "run_times": {"this_calculation": ["VASP, BEEF-vdW single point, 2 runs (14 atoms): 1.7 min (72 k-points) and 2.8 min (3×3×3 k-mesh, spin-polarised, light settings) on 16 vCPUs.", "The learned potential PET-OMat, finite-difference Hessian to precondition DFT's relaxation (14 atoms): 13 s on 4 vCPUs (AMD EPYC).", "VASP, BEEF-vdW relaxation (14 atoms, 3×3×3 k-mesh, 3 steps): 2.9 min on 16 vCPUs (Intel Xeon).", "VASP, BEEF-vdW single point with band energies (14 atoms, 36 k-points, bands at 99 k-points): 3.5 min on 16 vCPUs (Intel Xeon).", "Together these used 2.9 vCPU-hours."]}}